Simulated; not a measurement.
{"series": "Ti in Si", "what_changes": "the dopant's concentration, and with it the shape of its ordered array", "about": "These values are gathered from the members' own records, and the series may have further members that aren't given here. A pair of members is compared in the methods that have both. The methods disagree on it if two put it in opposite orders, each by more than any stated margin, and it's otherwise too close to tell if one is within that margin. Signs are counted likewise. A percentage is null where the mean size is within the margin. Agreement between methods doesn't show that they're right.", "quantities": [{"quantity": "free electrons for each dopant, with holes negative", "methods_and_checks": ["Plane-wave PAW calculations in VASP 6.6.1 (our patched build) of ordered supercells with the undoped lattice, on r²SCAN's structures (with rVV10 in a layered host), with no spin–orbit coupling. Our own script unfolds their bands onto the host's."], "members": [{"member": "0.781% of the Si sites (3.9×10²⁰ cm⁻³)", "HSE06": 0.0, "r²SCAN": 0.0, "TASK": 0.0, "LAK": 0.0}, {"member": "1.56% of the Si sites (7.7×10²⁰ cm⁻³)", "HSE06": 0.0, "r²SCAN": 0.0, "TASK": 0.0, "LAK": 0.0}, {"member": "3.12% of the Si sites (1.5×10²¹ cm⁻³)", "note": "In LAK a band edge isn't well defined. In HSE06, r²SCAN and TASK other states lie between the host's edges, so the cell's own gap is narrower.", "HSE06": 0.0, "r²SCAN": 0.0, "TASK": 0.0, "LAK": 0.0}], "agreement": {"margin": 0.15, "all methods": {"on_each_member's_sign": {"agree": 0, "disagree": 0, "too_close_to_tell": 3}, "on_each_pair's_order": {"agree": 0, "disagree": 0, "too_close_to_tell": 3}}, "r²SCAN against HSE06": {"on_each_member's_sign": {"agree": 0, "disagree": 0, "too_close_to_tell": 3}, "on_each_pair's_order": {"agree": 0, "disagree": 0, "too_close_to_tell": 3}, "mean_difference": 0.0, "mean_absolute_difference_as_percent_of_the_mean_size": null, "mean_absolute_difference_in_changes_between_members_as_percent_of_their_mean_size": null}, "TASK against HSE06": {"on_each_member's_sign": {"agree": 0, "disagree": 0, "too_close_to_tell": 3}, "on_each_pair's_order": {"agree": 0, "disagree": 0, "too_close_to_tell": 3}, "mean_difference": 0.0, "mean_absolute_difference_as_percent_of_the_mean_size": null, "mean_absolute_difference_in_changes_between_members_as_percent_of_their_mean_size": null}, "LAK against HSE06": {"on_each_member's_sign": {"agree": 0, "disagree": 0, "too_close_to_tell": 3}, "on_each_pair's_order": {"agree": 0, "disagree": 0, "too_close_to_tell": 3}, "mean_difference": 0.0, "mean_absolute_difference_as_percent_of_the_mean_size": null, "mean_absolute_difference_in_changes_between_members_as_percent_of_their_mean_size": null}}}, {"quantity": "the gap between the cell's own filled and empty bands, at the undoped lattice, in eV", "methods_and_checks": ["Plane-wave PAW calculations in VASP 6.6.1 (our patched build) of ordered supercells with the undoped lattice, on r²SCAN's structures (with rVV10 in a layered host), with no spin–orbit coupling. Our own script unfolds their bands onto the host's. It's over the k-points that were run, and counts the dopant's own bands. It's negative where they overlap, and isn't given where the carriers are clearly free or a band is partly filled."], "members": [{"member": "0.781% of the Si sites (3.9×10²⁰ cm⁻³)", "HSE06": 1.155, "r²SCAN": 0.725, "TASK": 0.969, "LAK": 1.04}, {"member": "1.56% of the Si sites (7.7×10²⁰ cm⁻³)", "HSE06": 1.182, "r²SCAN": 0.719, "TASK": 0.965, "LAK": 1.033}, {"member": "3.12% of the Si sites (1.5×10²¹ cm⁻³)", "note": "In LAK a band edge isn't well defined. In HSE06, r²SCAN and TASK other states lie between the host's edges, so the cell's own gap is narrower.", "HSE06": 1.158, "r²SCAN": 0.689, "TASK": 0.947, "LAK": 0.985}], "agreement": {"margin": 0.01, "all methods": {"on_each_member's_sign": {"agree": 3, "disagree": 0}, "on_each_pair's_order": {"agree": 1, "disagree": 0, "too_close_to_tell": 2}}, "r²SCAN against HSE06": {"on_each_member's_sign": {"agree": 3, "disagree": 0}, "on_each_pair's_order": {"agree": 1, "disagree": 0, "too_close_to_tell": 2}, "mean_difference": -0.454, "mean_absolute_difference_as_percent_of_the_mean_size": 39.0, "mean_absolute_difference_in_changes_between_members_as_percent_of_their_mean_size": 144.4}, "TASK against HSE06": {"on_each_member's_sign": {"agree": 3, "disagree": 0}, "on_each_pair's_order": {"agree": 1, "disagree": 0, "too_close_to_tell": 2}, "mean_difference": -0.205, "mean_absolute_difference_as_percent_of_the_mean_size": 17.6, "mean_absolute_difference_in_changes_between_members_as_percent_of_their_mean_size": 114.8}, "LAK against HSE06": {"on_each_member's_sign": {"agree": 3, "disagree": 0}, "on_each_pair's_order": {"agree": 1, "disagree": 0, "too_close_to_tell": 2}, "mean_difference": -0.146, "mean_absolute_difference_as_percent_of_the_mean_size": 12.5, "mean_absolute_difference_in_changes_between_members_as_percent_of_their_mean_size": 214.8}}}, {"quantity": "the change in the gap between the host's band edges, at the undoped lattice, in eV", "methods_and_checks": ["Plane-wave PAW calculations in VASP 6.6.1 (our patched build) of ordered supercells with the undoped lattice, on r²SCAN's structures (with rVV10 in a layered host), with no spin–orbit coupling. Our own script unfolds their bands onto the host's. None of these functionals has the carriers' dynamical screening, which narrows a real doped crystal's gap, and only the hybrid has part of their exchange. The gap's narrowing by carriers missed our check: for Si in β-Ga₂O₃ and Zn in GaAs, HSE06 gave only about 12% of that inferred from measurements, and the meta-GGAs about 5%. For 11 isovalent dopants in tetrahedral hosts and In₂O₃, HSE06's change of gap, with the lattice free, always had the measured sign, and a median error of 0.02 eV, or 18% (15 to 34% in the meta-GGAs). It missed our check on the differences between one host's dopants. The array's shape matters. For 147 dopants in two shapes of cell, scaled to one concentration, r²SCAN's change of gap differed by a median of 0.012 eV (28% of it), and for one in ten by over 0.04 eV, or more than its own size. The edges are the host's own, at Γ and at 0.83 of the way from Γ to X, and each is the mean of any states that the dopant splits, at one k-point of the cell. Its own states, a split-off one or another valley may lie further into the gap."], "members": [{"member": "0.781% of the Si sites (3.9×10²⁰ cm⁻³)", "HSE06": 0.015, "r²SCAN": -0.033, "TASK": -0.037, "LAK": -0.071}, {"member": "1.56% of the Si sites (7.7×10²⁰ cm⁻³)", "HSE06": 0.042, "r²SCAN": -0.017, "TASK": -0.021, "LAK": -0.066}, {"member": "3.12% of the Si sites (1.5×10²¹ cm⁻³)", "note": "In LAK a band edge isn't well defined. In HSE06, r²SCAN and TASK other states lie between the host's edges, so the cell's own gap is narrower.", "HSE06": 0.085, "r²SCAN": 0.005, "TASK": 0.016}], "agreement": {"margin": 0.01, "all methods": {"on_each_member's_sign": {"agree": 0, "disagree": 2, "too_close_to_tell": 1}, "on_each_pair's_order": {"agree": 2, "disagree": 0, "too_close_to_tell": 1}}, "r²SCAN against HSE06": {"on_each_member's_sign": {"agree": 0, "disagree": 2, "too_close_to_tell": 1}, "on_each_pair's_order": {"agree": 3, "disagree": 0}, "mean_difference": -0.0623, "mean_absolute_difference_as_percent_of_the_mean_size": 131.7, "mean_absolute_difference_in_changes_between_members_as_percent_of_their_mean_size": 45.7}, "TASK against HSE06": {"on_each_member's_sign": {"agree": 1, "disagree": 2}, "on_each_pair's_order": {"agree": 3, "disagree": 0}, "mean_difference": -0.0613, "mean_absolute_difference_as_percent_of_the_mean_size": 129.6, "mean_absolute_difference_in_changes_between_members_as_percent_of_their_mean_size": 24.3}, "LAK against HSE06": {"on_each_member's_sign": {"agree": 0, "disagree": 2}, "on_each_pair's_order": {"agree": 0, "disagree": 0, "too_close_to_tell": 1}, "mean_difference": -0.097, "mean_absolute_difference_as_percent_of_the_mean_size": 340.4, "mean_absolute_difference_in_changes_between_members_as_percent_of_their_mean_size": 81.5}}}, {"quantity": "the change in the gap once the lattice is free, in eV", "methods_and_checks": ["Plane-wave PAW calculations in VASP 6.6.1 (our patched build) of ordered supercells with the undoped lattice, on r²SCAN's structures (with rVV10 in a layered host), with no spin–orbit coupling. Our own script unfolds their bands onto the host's. None of these functionals has the carriers' dynamical screening, which narrows a real doped crystal's gap, and only the hybrid has part of their exchange. The gap's narrowing by carriers missed our check: for Si in β-Ga₂O₃ and Zn in GaAs, HSE06 gave only about 12% of that inferred from measurements, and the meta-GGAs about 5%. For 11 isovalent dopants in tetrahedral hosts and In₂O₃, HSE06's change of gap, with the lattice free, always had the measured sign, and a median error of 0.02 eV, or 18% (15 to 34% in the meta-GGAs). It missed our check on the differences between one host's dopants. The array's shape matters. For 147 dopants in two shapes of cell, scaled to one concentration, r²SCAN's change of gap differed by a median of 0.012 eV (28% of it), and for one in ten by over 0.04 eV, or more than its own size. The edges are the host's own, at Γ and at 0.83 of the way from Γ to X, and each is the mean of any states that the dopant splits, at one k-point of the cell. Its own states, a split-off one or another valley may lie further into the gap. To that is added the undoped host's change of gap, in r²SCAN, under the strain that would free the doped cell."], "members": [{"member": "0.781% of the Si sites (3.9×10²⁰ cm⁻³)", "HSE06": 0.021, "r²SCAN": -0.026, "TASK": -0.031, "LAK": -0.065}, {"member": "1.56% of the Si sites (7.7×10²⁰ cm⁻³)", "HSE06": 0.054, "r²SCAN": -0.005, "TASK": -0.008, "LAK": -0.053}, {"member": "3.12% of the Si sites (1.5×10²¹ cm⁻³)", "note": "In LAK a band edge isn't well defined. In HSE06, r²SCAN and TASK other states lie between the host's edges, so the cell's own gap is narrower.", "HSE06": 0.11, "r²SCAN": 0.03, "TASK": 0.041}], "agreement": {"margin": 0.01, "all methods": {"on_each_member's_sign": {"agree": 1, "disagree": 2}, "on_each_pair's_order": {"agree": 3, "disagree": 0}}, "r²SCAN against HSE06": {"on_each_member's_sign": {"agree": 1, "disagree": 1, "too_close_to_tell": 1}, "on_each_pair's_order": {"agree": 3, "disagree": 0}, "mean_difference": -0.062, "mean_absolute_difference_as_percent_of_the_mean_size": 100.5, "mean_absolute_difference_in_changes_between_members_as_percent_of_their_mean_size": 37.1}, "TASK against HSE06": {"on_each_member's_sign": {"agree": 1, "disagree": 1, "too_close_to_tell": 1}, "on_each_pair's_order": {"agree": 3, "disagree": 0}, "mean_difference": -0.061, "mean_absolute_difference_as_percent_of_the_mean_size": 98.9, "mean_absolute_difference_in_changes_between_members_as_percent_of_their_mean_size": 19.1}, "LAK against HSE06": {"on_each_member's_sign": {"agree": 0, "disagree": 2}, "on_each_pair's_order": {"agree": 1, "disagree": 0}, "mean_difference": -0.0965, "mean_absolute_difference_as_percent_of_the_mean_size": 257.3, "mean_absolute_difference_in_changes_between_members_as_percent_of_their_mean_size": 63.6}}}, {"quantity": "the lattice's mean linear strain over the dopants' density, in Å³", "methods_and_checks": ["r²SCAN in VASP 6.6.1 (our patched build): the stress of an ordered supercell, relaxed at the undoped lattice, over the host's stiffness. Against measured lattices, for 17 dopants in Si, Ge, diamond, GaAs, GaSb and two oxides, the median error in the strain over the dopants' density was 0.25 Å³, or 9%, with every sign right, which passed our check. In those oxides, Nb's in SrTiO₃ was 1% too large, and Sn's in In₂O₃ 37% too small. It has no layered host."], "members": [{"member": "0.781% of the Si sites (3.9×10²⁰ cm⁻³)", "r²SCAN": 3.2}, {"member": "1.56% of the Si sites (7.7×10²⁰ cm⁻³)", "r²SCAN": 3.2}, {"member": "3.12% of the Si sites (1.5×10²¹ cm⁻³)", "note": "In LAK a band edge isn't well defined. In HSE06, r²SCAN and TASK other states lie between the host's edges, so the cell's own gap is narrower.", "r²SCAN": 3.19}]}]}